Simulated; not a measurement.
{"formula": "Zr4In2CO", "space_group": "P-3m1", "property": "relaxed structure and formation energy", "method": {"name": "r²SCAN", "program": "dft", "known_error": "On alloys and other crystals with few anions or none in our tests, it missed measured formation enthalpies by 0.05 eV per atom and volumes by 1.5% on average. Its competing phases and elements may have used any of our builds. Put on one zero, their energies agreed within 0.13 meV per atom in nine of ten, but about one magnetic run in fifty ended in another state."}, "notes": ["A learned potential took the relaxation's first steps, and DFT finished it. No distortion of lower symmetry was looked for, except any that an order of spins or orbitals brings, so the crystal may be unstable against one.", "The hull is built from a list of measured and predicted phases of these elements, in the same method. Most of those were relaxed by a learned potential and then loosely by DFT, which in a few left the potential's cell as it was.", "In our tests the cohesive energies of 22 transition metals missed by 0.4 eV per atom on average, and a compound carries its elements' errors in proportion.", "The states at the Fermi level are averaged over about 0.1 eV.", "A label such as Zr1 counts that element's sites, in the structure's order.", "Our list of phases has no other structure of this formula, so none was compared."], "structure": {"cell": {"a": 3.325, "c": 14.933}, "sites": [["Zr", "2d", "1/3", "2/3", 0.0838], ["Zr", "2d", "1/3", "2/3", 0.4144], ["In", "2d", "1/3", "2/3", 0.7482], ["C", "1a", 0, 0, 0], ["O", "1b", 0, 0, 0.5]], "relaxed_in": "r²SCAN", "before_relaxation": {"source": "a calculated one from the Open Quantum Materials Database", "space_group": "P-3m1", "cell": {"a": 3.338, "c": 14.966}, "sites": [["Zr", "2d", "1/3", "2/3", 0.0838], ["Zr", "2d", "1/3", "2/3", 0.4145], ["In", "2d", "1/3", "2/3", 0.748], ["C", "1a", 0, 0, 0], ["O", "1b", 0, 0, 0.5]]}}, "values": {"formation_energy_eV_per_atom": -1.151, "energy_above_hull_meV_per_atom": 100, "cohesive_energy_eV_per_atom": 5.9, "band_gap_eV": 0.0, "states_at_fermi_level_per_eV_per_atom": 0.49, "unenhanced_sommerfeld_coefficient_mJ_per_K2_per_mol_of_atoms": 1.16, "density_g_per_cm3": 7.23, "volume_Å3_per_atom": 17.87, "magnetic_order": "none", "dimensions_of_bonding": 3, "is_polar": false, "nearest_neighbours_Å": {"Zr–C": 2.29, "Zr–O": 2.31, "Zr–In": 3.1}, "neighbours": {"Zr1": "3 C at 2.29 Å, 9 Zr (3 at 3.15 and 6 at 3.32 Å) and 3 In at 3.16 Å", "Zr2": "3 O at 2.31 Å, 3 In at 3.10 Å and 9 Zr (3 at 3.20 and 6 at 3.32 Å)", "In": "6 Zr (3 at 3.10 and 3 at 3.16 Å) and 6 In at 3.32 Å [anticuboctahedron]", "C": "6 Zr at 2.29 Å [CZr₆ octahedron, angles 87 to 93°]", "O": "6 Zr at 2.31 Å [OZr₆ octahedron]"}, "lowest_mixture_of_other_formulas": [{"formula": "Zr2InC", "space_group": "P6_3/mmc", "share_of_atoms": 0.5, "formation_energy_eV_per_atom": -0.832, "structure_is_from": "the Materials Project"}, {"formula": "ZrIn", "space_group": "P4/mmm", "share_of_atoms": 0.25, "formation_energy_eV_per_atom": -0.434, "structure_is_from": "the Materials Project"}, {"formula": "ZrO", "space_group": "P-62m", "share_of_atoms": 0.25, "formation_energy_eV_per_atom": -2.905, "structure_is_by_analogy": true}], "energy_above_that_mixture_meV_per_atom": 100}, "notes_on_the_results": {"notes": ["Through its 3 C, Zr1 shares edges with 3 Zr, and corners with 9 Zr (Zr–C–Zr 93 to 180°). Through its 3 O, Zr2 shares edges with 3 Zr, and corners with 9 Zr (Zr–O–Zr 92 to 180°). That count leaves out In.", "The formation energy is relative to ω-Zr (lower in r²SCAN than its usual form), tetragonal In, graphite and O₂ molecules.", "No lower state came from starting with parallel or opposed spins."]}, "run_times": {"relaxation_and_ground_state": ["The learned potential PET-MAD, first guess at the structure, which DFT may not use (8 atoms): 15 s on 4 vCPUs (AMD EPYC).", "r²SCAN single point, 8 runs (8 atoms): from 7 s (324 k-points, light settings) to 17 s (900 k-points) on 4 vCPUs, summing to 90 s.", "r²SCAN single point, 3 runs (16 atoms, spin-polarised, light settings): from 8 s to 18 s (both of those: 144 k-points) on 16 vCPUs (AMD EPYC), summing to 38 s.", "r²SCAN relaxation (8 atoms, 288 k-points, 5 steps): 16 s on 4 vCPUs (Intel Xeon).", "r²SCAN single point with band energies (8 atoms, 432 k-points, bands at 182 k-points): 9 s on 16 vCPUs (AMD EPYC).", "Together these used 21 vCPU-minutes."]}}